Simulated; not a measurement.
{"formula": "ScAu2", "space_group": "I4/mmm", "property": "relaxed structure and ground state", "method": {"name": "MS2", "program": "VASP 6.6.1", "in_general": "The crystal is relaxed with density functional theory in VASP, a plane-wave PAW code, using MS2, a meta-GGA functional, with spin. DFT starts from a learned potential's guess (PET-MAD or PET-OMat) where that lies near the starting structure, and from the starting structure too where the guess goes far. A few collinear magnetic orders are tried wherever a moment survives, and the relaxation keeps the starting symmetry unless such an order lowers it. All this is at 0 K, for perfectly ordered crystals, without zero-point energy, spin–orbit coupling, a Hubbard U or long-range dispersion forces. VASP gives the energies, forces and stresses, and our own optimiser moves the atoms and the cell, with the stress corrected for the finite cutoff. In our tests, runs on one structure settled in states up to 0.17 eV per atom apart, and volumes were up to 8% too small."}, "values": {"volume_Å3_per_atom": 17.93, "density_g_per_cm3": 13.55, "formation_energy_eV_per_atom": -0.845, "band_gap_eV": 0.0, "magnetic_order": "none"}, "structure": {"cell": {"a": 3.513, "c": 8.718}, "sites": [["Sc", "2a", 0, 0, 0], ["Au", "4e", 0, 0, 0.3359]], "relaxed_in": "MS2", "starting_structure": "a calculated one from the Materials Project", "before_relaxation": {"space_group": "I4/mmm", "cell": {"a": 3.544, "c": 8.777}, "sites": [["Sc", "2a", 0, 0, 0], ["Au", "4e", 0, 0, 0.3369]]}}, "notes_on_the_results": {"notes": ["Relaxed ScAu₂: space group I4/mmm, 3 atoms in the primitive cell, 17.93 Å³ per atom, 13.55 g/cm³", "Neighbours: Sc has 10 Au (8 at 2.87 and 2 at 2.93 Å) and 4 Sc at 3.51 Å. Au has 5 Au (1 at 2.86 and 4 at 2.90 Å) and 5 Sc (4 at 2.87 and 1 at 2.93 Å).", "Formation energy: −0.845 eV per atom, from hcp Sc (space group P6_3/mmc, ferromagnetic in MS2, unlike the real metal) and fcc Au (space group Fm-3m).", "Magnetism: no moments. No lower state came from starting with parallel spins.", "Band gap (MS2): none, so it is a metal. The density of states at the Fermi level, averaged over about 0.1 eV, is 0.35 per eV per atom."]}, "run_times": {"this_calculation": ["VASP, MS2 single point, 3 runs (3 atoms, light settings): from 51 s (75 k-points, spin-polarised) to 1.9 min (512 k-points, spin-polarised) on 4 vCPUs (Intel Xeon), summing to 3.7 min.", "The learned potential PET-OMat, finite-difference Hessian to precondition DFT's relaxation, 2 runs (3 atoms): 8 to 10 s each on 4 vCPUs.", "VASP, MS2 relaxation (3 atoms, 400 k-points, 3 steps): 2.1 min on 4 vCPUs (Intel Xeon).", "VASP, MS2 relaxation (3 atoms, 2,025 k-points, 3 steps): 99 s on 16 vCPUs (Intel Xeon).", "VASP, MS2 single point with band energies (3 atoms, 864 k-points, bands at 184 k-points): 3.0 min on 4 vCPUs (Intel Xeon).", "Together these used 63 vCPU-minutes."]}}